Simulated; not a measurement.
{"material": "amorphous SiO₂/largely crystalline HfO₂ with an oxide layer of 75% Sr and 25% Zr", "family": "dipole layers between amorphous silica and largely crystalline hafnia", "design": {"dopant": "Sr", "codopant": "Zr", "share": 25}, "added_cations_1e14_per_cm2": {"Sr": 5.44, "Zr": 1.81}, "method": "Learned potentials made this structure. NEP89 quenched the two films, and PET-MAD relaxed them, and then, with every mass set to 25 u, melted the middle of the stack at 5000 K, held it at 3200 K for 4.5 ps, cooled it to 1400 K in 9 ps and then to 100 K, and relaxed it. r²SCAN at 500 eV (PAW, Γ point, dipole correction) then relaxed it for up to 12 steps, towards 0.12 eV/Å. Atoms tagged 0 stayed where the potentials put them, and those tagged 2 moved as one body. The undoped stacks' and crystalline oxides' values were calculated beforehand in the DFT code, with the same PAW files. A threshold shift is the vacuum step of a blank, which is the same stack with a layer of HfO₂, less this stack's.", "check_against_measurements": "This method missed its check: for six elements, differences between mean shifts were 0.32 V off, where 0.25 was allowed and predicting no change gives 0.44. That supports a large change's direction, and not its size. The other quantities are unchecked. Measured with Sr alone, in other stacks: the most negative of five caps of unknown dose (Kirsch et al., Applied Physics Letters, 2008), whose shifts were 0.25 to 0.6 V in size (Sivasubramani et al., VLSI Symposium 2007). No measured shift was compared for Zr.", "limits": "There is no silicon channel, gate metal or fixed charge, and the layer was put at the interface by hand. The potentials have no explicit long-range electrostatics. PET-MAD's energies favour large dipoles more than r²SCAN's do, so it probably exaggerates differences between layers. The slab's free faces can set its gap. The melt's height is fixed by an assumed volume for each oxide, which the added thickness mostly repeats.", "note": "This is one small glass. Its step scatters from glass to glass by 0.6 to 1.2 V, depending on the layer, so only the mean of many is a prediction. A state's shares are as the DFT code divides it among the atoms, and another division would give other shares.", "zero_of_the_shifts": "The blank only adds HfO₂ to HfO₂, which should shift nothing, yet its vacuum step lies 0.26 ± 0.05 V from that of the stack with no layer, for an unknown cause. So the zero of these shifts is unsure by about that much, and those from the blank were mostly more negative than the measured ones.", "threshold_shift_of_all_cells_V": {"mean": -1.057, "standard_error": 0.075, "cells": 128, "mean_from_the_stack_with_no_layer": -0.793}, "r2SCAN": {"vacuum_step_hafnia_less_silica_eV": -0.796, "slab_gap_eV": 4.448, "highest_filled_state_shares": {"Si": 0.04, "O": 0.95, "Hf": 0.0, "Zr": 0.0, "Sr": 0.01}, "lowest_empty_state_shares": {"Si": 0.0, "O": 0.41, "Hf": 0.55, "Zr": 0.03, "Sr": 0.01}, "threshold_shift_V": -1.07, "largest_force_left_eV_per_angstrom": 0.111, "dopants": {"Sr": {"effective_coordination_number": 5.31, "oxygen_bond_angstrom": 2.529, "share_of_its_oxygens_on_Si": 0.52, "share_of_its_oxygens_on_Hf": 0.52}, "Zr": {"effective_coordination_number": 4.82, "oxygen_bond_angstrom": 2.059, "share_of_its_oxygens_on_Si": 0.2, "share_of_its_oxygens_on_Hf": 0.8}}, "Si_O_Si_bridges": 43, "oxygens_on_one_Si": 10, "O_O_bonds": 0}, "structure_from_the_learned_potentials": {"cell_angstrom": [10.5, 10.5, 29.0], "elements": "Si O O O O Si O Si O O O O O O O O Si O O O O Si Si O Si Si Si Si O O O O O O O O O Si O O O Si Si O O O Si O Si Si Si Si O O Si O O O O O O O Si Si O O Si Si O Si O O O O O O O Hf O O O O O O Hf Hf Hf Hf Hf Hf Hf O O Hf Hf Hf Hf Hf Hf Hf Hf Hf Hf O O O O O Hf O O O Hf O O Hf O O O O O O O O O O O O O Hf O O Hf O O O O O Hf O O O O O O O O Zr Zr O Sr O Sr O O O Sr Sr Sr O O Sr", "tags": "000001100110010111111111100010001000000110111110011101001001010011111110221112121112121112222121111112212212211121221112221222122211222211122112111111111111111111", "positions_angstrom": [[9.438, 1.567, 7.275], [3.667, 6.087, 7.434], [10.252, 8.343, 5.654], [7.912, 2.169, 7.428], [0.241, 3.894, 8.556], [9.916, 8.891, 11.618], [6.429, 1.69, 11.6], [0.986, 3.529, 7.183], [6.335, 0.138, 7.189], [5.233, 1.978, 16.319], [5.647, 9.875, 10.394], [3.45, 8.221, 8.958], [4.907, 9.695, 5.298], [3.5, 9.712, 12.946], [9.073, 8.654, 8.154], [2.759, 6.626, 12.517], [1.306, 6.632, 11.882], [6.816, 2.649, 14.215], [1.117, 5.88, 10.427], [4.692, 1.485, 13.586], [9.42, 9.214, 13.156], [6.463, 5.84, 9.872], [6.735, 5.554, 13.007], [8.885, 7.982, 10.806], [10.342, 5.1, 9.701], [6.342, 1.71, 7.545], [2.511, 9.424, 8.368], [1.383, 8.343, 5.858], [8.984, 10.489, 15.462], [2.467, 2.821, 7.305], [5.47, 8.047, 7.238], [5.261, 2.635, 6.728], [5.411, 4.669, 13.314], [9.355, 0.16, 6.494], [1.267, 4.969, 6.509], [10.402, 2.577, 6.419], [9.43, 6.233, 8.894], [3.481, 10.419, 5.709], [10.253, 1.352, 8.669], [1.783, 10.328, 9.487], [4.931, 6.373, 9.566], [2.72, 5.62, 6.188], [3.46, 0.761, 12.666], [9.492, 4.434, 10.844], [5.875, 1.742, 9.126], [7.12, 7.163, 9.155], [0.603, 2.05, 12.613], [7.583, 8.795, 5.909], [6.082, 9.27, 6.374], [5.398, 0.911, 10.483], [6.331, 1.534, 13.22], [8.654, 7.558, 9.257], [2.229, 6.995, 5.424], [0.73, 1.904, 10.986], [9.071, 9.065, 6.565], [2.196, 9.582, 5.139], [0.276, 3.552, 13.032], [1.453, 8.596, 7.464], [3.56, 4.339, 5.521], [6.806, 4.425, 9.351], [3.37, 10.364, 7.35], [9.944, 10.26, 10.745], [4.518, 7.212, 8.247], [3.714, 2.834, 6.208], [7.22, 0.178, 13.562], [8.25, 4.952, 13.387], [8.849, 0.104, 13.876], [9.895, 4.835, 13.524], [0.877, 8.229, 11.671], [0.494, 0.69, 9.951], [3.903, 1.237, 11.133], [3.457, 1.497, 5.278], [0.3, 9.813, 21.834], [3.805, 2.039, 22.042], [2.007, 8.606, 20.119], [5.83, 4.876, 15.971], [6.711, 0.796, 18.437], [7.303, 0.567, 23.423], [5.537, 3.402, 20.182], [7.299, 9.813, 21.836], [1.976, 3.393, 20.242], [5.592, 5.989, 19.962], [3.698, 3.523, 18.236], [5.551, 6.974, 23.854], [7.346, 4.747, 19.691], [3.803, 0.565, 23.422], [4.971, 3.456, 14.972], [7.505, 10.006, 19.744], [2.064, 7.319, 18.39], [2.052, 8.404, 22.319], [9.052, 3.157, 22.338], [9.05, 4.531, 23.808], [2.053, 1.717, 23.858], [9.08, 7.376, 18.394], [5.552, 8.404, 22.318], [0.332, 10.069, 19.61], [2.191, 2.082, 18.722], [5.518, 2.425, 18.231], [5.486, 7.465, 18.494], [3.841, 4.867, 19.74], [3.631, 9.91, 19.771], [7.301, 5.823, 23.433], [3.801, 5.824, 23.433], [3.842, 6.231, 18.167], [9.051, 6.973, 23.854], [5.55, 9.778, 23.786], [9.061, 5.948, 19.841], [2.05, 4.531, 23.807], [5.553, 3.156, 22.339], [9.785, 1.242, 13.175], [7.395, 8.726, 18.225], [10.224, 4.803, 15.149], [0.301, 5.823, 23.432], [5.696, 7.748, 16.407], [3.8, 4.564, 21.854], [0.302, 0.567, 23.422], [9.132, 3.47, 20.121], [7.213, 3.526, 18.13], [2.002, 0.657, 20.193], [0.301, 4.565, 21.852], [5.551, 4.532, 23.807], [7.302, 4.566, 21.852], [3.989, 1.023, 18.682], [0.302, 2.042, 22.043], [9.054, 9.776, 23.787], [2.05, 6.973, 23.852], [5.515, 8.899, 20.107], [3.802, 7.287, 22.037], [0.301, 7.287, 22.035], [9.052, 8.402, 22.319], [9.118, 8.626, 20.148], [8.889, 7.3, 16.309], [2.054, 3.156, 22.339], [9.053, 1.716, 23.86], [7.301, 7.286, 22.036], [7.304, 2.041, 22.044], [0.139, 6.171, 12.97], [0.319, 6.032, 18.036], [0.272, 4.716, 19.697], [5.555, 1.716, 23.861], [2.053, 9.778, 23.787], [2.035, 5.914, 19.898], [9.136, 0.629, 19.661], [3.797, 9.812, 21.834], [1.927, 6.874, 16.241], [6.617, 6.105, 11.487], [0.819, 3.568, 17.884], [1.326, 4.906, 16.315], [7.104, 6.432, 15.936], [2.997, 4.285, 15.348], [4.507, 8.112, 11.45], [2.044, 1.494, 13.142], [8.141, 2.765, 10.153], [7.234, 6.216, 18.074], [0.311, 8.618, 18.08], [3.707, 8.71, 18.168], [3.91, 6.599, 14.71], [0.182, 8.564, 15.485], [9.155, 2.077, 17.747], [0.781, 0.837, 18.006], [6.569, 6.862, 13.98], [6.464, 10.183, 16.214]]}, "structure_after_r2SCAN": {"cell_angstrom": [10.5, 10.5, 29.0], "elements": "Si O O O O Si O Si O O O O O O O O Si O O O O Si Si O Si Si Si Si O O O O O O O O O Si O O O Si Si O O O Si O Si Si Si Si O O Si O O O O O O O Si Si O O Si Si O Si O O O O O O O Hf O O O O O O Hf Hf Hf Hf Hf Hf Hf O O Hf Hf Hf Hf Hf Hf Hf Hf Hf Hf O O O O O Hf O O O Hf O O Hf O O O O O O O O O O O O O Hf O O Hf O O O O O Hf O O O O O O O O Zr Zr O Sr O Sr O O O Sr Sr Sr O O Sr", "tags": "000001100110010111111111100010001000000110111110011101001001010011111110221112121112121112222121111112212212211121221112221222122211222211122112111111111111111111", "positions_angstrom": [[9.438, 1.567, 7.275], [3.667, 6.087, 7.434], [10.252, 8.343, 5.654], [7.912, 2.169, 7.428], [0.241, 3.894, 8.556], [10.045, 8.872, 11.55], [6.628, 1.519, 11.486], [0.986, 3.529, 7.183], [6.335, 0.138, 7.189], [5.702, 1.89, 16.117], [5.767, 9.791, 10.24], [3.45, 8.221, 8.958], [4.907, 9.695, 5.298], [3.697, 9.674, 12.961], [9.073, 8.654, 8.154], [2.938, 6.633, 12.367], [1.474, 6.63, 11.762], [7.129, 2.657, 13.948], [1.208, 5.842, 10.338], [4.946, 1.426, 13.501], [9.668, 9.195, 13.117], [6.525, 5.802, 9.721], [6.944, 5.515, 12.873], [8.934, 7.994, 10.803], [10.377, 5.114, 9.686], [6.342, 1.71, 7.545], [2.511, 9.424, 8.368], [1.383, 8.343, 5.858], [9.283, 10.49, 15.413], [2.467, 2.821, 7.305], [5.47, 8.047, 7.238], [5.261, 2.635, 6.728], [5.629, 4.619, 13.175], [9.355, 0.16, 6.494], [1.267, 4.969, 6.509], [10.402, 2.577, 6.419], [9.43, 6.233, 8.894], [3.481, 10.419, 5.709], [10.253, 1.352, 8.669], [1.82, 10.347, 9.473], [4.978, 6.35, 9.54], [2.72, 5.62, 6.188], [3.666, 0.718, 12.641], [9.541, 4.465, 10.858], [5.899, 1.752, 9.112], [7.139, 7.193, 9.114], [0.822, 2.05, 12.552], [7.583, 8.795, 5.909], [6.082, 9.27, 6.374], [5.521, 0.819, 10.414], [6.576, 1.455, 13.11], [8.671, 7.567, 9.259], [2.229, 6.995, 5.424], [0.878, 1.907, 10.93], [9.071, 9.065, 6.565], [2.196, 9.582, 5.139], [0.512, 3.568, 12.918], [1.453, 8.596, 7.464], [3.56, 4.339, 5.521], [6.867, 4.436, 9.075], [3.37, 10.364, 7.35], [10.011, 10.27, 10.73], [4.518, 7.212, 8.247], [3.714, 2.834, 6.208], [7.479, 0.122, 13.515], [8.468, 5.028, 13.423], [9.111, 0.089, 13.832], [10.123, 4.835, 13.444], [1.001, 8.206, 11.492], [0.539, 0.704, 9.927], [4.058, 1.154, 11.095], [3.457, 1.497, 5.278], [0.76, 9.728, 21.602], [4.265, 1.954, 21.81], [2.466, 8.515, 19.886], [6.212, 4.813, 15.8], [7.14, 0.695, 18.262], [7.764, 0.482, 23.191], [5.994, 3.304, 19.949], [7.759, 9.728, 21.604], [2.446, 3.296, 20.005], [6.05, 5.88, 19.729], [4.16, 3.419, 17.998], [6.011, 6.888, 23.622], [7.808, 4.642, 19.453], [4.263, 0.48, 23.19], [5.298, 3.408, 14.856], [7.973, 9.903, 19.53], [2.516, 7.222, 18.18], [2.512, 8.319, 22.087], [9.512, 3.072, 22.106], [9.51, 4.446, 23.576], [2.513, 1.632, 23.626], [9.511, 7.277, 18.167], [6.012, 8.318, 22.086], [0.795, 9.97, 19.37], [2.651, 1.971, 18.482], [5.986, 2.329, 18.034], [5.946, 7.348, 18.281], [4.28, 4.76, 19.503], [4.093, 9.812, 19.537], [7.761, 5.738, 23.201], [4.261, 5.739, 23.2], [4.286, 6.13, 17.94], [9.511, 6.887, 23.622], [6.01, 9.693, 23.554], [9.5, 5.852, 19.62], [2.51, 4.446, 23.575], [6.013, 3.07, 22.107], [10.023, 1.249, 13.149], [7.833, 8.618, 18.022], [10.488, 4.732, 15.053], [0.761, 5.738, 23.2], [6.139, 7.634, 16.211], [4.26, 4.478, 21.621], [0.763, 0.482, 23.19], [9.583, 3.369, 19.907], [7.686, 3.416, 17.895], [2.458, 0.567, 19.954], [0.761, 4.48, 21.62], [6.011, 4.447, 23.575], [7.762, 4.48, 21.62], [4.451, 0.917, 18.451], [0.762, 1.957, 21.811], [9.515, 9.691, 23.555], [2.51, 6.888, 23.62], [5.967, 8.796, 19.883], [4.262, 7.202, 21.805], [0.761, 7.201, 21.803], [9.512, 8.317, 22.087], [9.581, 8.53, 19.918], [9.301, 7.258, 16.073], [2.514, 3.071, 22.106], [9.513, 1.63, 23.628], [7.761, 7.201, 21.804], [7.764, 1.956, 21.812], [0.343, 6.181, 12.891], [0.742, 5.923, 17.828], [0.708, 4.599, 19.478], [6.015, 1.631, 23.629], [2.513, 9.693, 23.555], [2.475, 5.814, 19.662], [9.603, 0.523, 19.38], [4.257, 9.727, 21.602], [2.302, 6.792, 16.046], [6.85, 5.93, 11.319], [1.242, 3.454, 17.671], [1.654, 4.832, 16.138], [7.541, 6.334, 15.679], [3.339, 4.195, 15.192], [4.739, 8.075, 11.446], [2.256, 1.478, 13.084], [8.168, 2.836, 10.076], [7.697, 6.1, 17.821], [0.753, 8.509, 17.856], [4.164, 8.61, 17.935], [4.257, 6.519, 14.6], [0.616, 8.564, 15.333], [9.597, 1.926, 17.441], [1.273, 0.706, 17.74], [6.74, 6.864, 13.768], [6.786, 10.053, 16.095]]}, "run_times": ["melt and quench of 2 cells with the learned potential PET-MAD, 64 runs (162 atoms): 3,407 to 6,170 s each on 4 vCPUs (AMD EPYC).", "r²SCAN relaxation, 128 runs (162 atoms): 111 to 1,262 s each on 16 vCPUs (AMD EPYC, Intel Xeon).", "HSE06 single point, 4 runs (162 atoms): 439 to 702 s each on 16 vCPUs (AMD EPYC)."]}